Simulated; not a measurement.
{"formula": "Sr3TeO6", "space_group": "R-3", "property": "band gap under pressure", "method": {"name": "r²SCAN, from cells of slightly less and more volume with the shape and atoms relaxed, at 0 K", "program": "dft", "known_error": "In our tests of r²SCAN on nine mostly stiff crystals without moments, the gap's dE/d ln V was on average 1.0 eV from the measured one and its dE/dP 7 meV per GPa, though a soft crystal's error per GPa can be many times that."}, "notes": ["The slopes leave out spin–orbit coupling, which can change them.", "The remaining notes are on the crystal's structure and ground state.", "The gap in r²SCAN is typically 20 to 30% too narrow, by our tests."], "caution": "The crystal's structure or ground state is in some doubt; see the notes after the results.", "values": {"gap_slope_with_pressure_meV_per_GPa": 63.0, "gap_slope_with_log_volume_eV": -6.12, "least_direct_gap_slope_with_log_volume_eV": -6.66, "hydrostatic_bulk_modulus_GPa": 97.1}, "structure": {"cell": {"a": 9.868, "c": 11.546}, "sites": [["Sr", "18f", 0.0375, 0.2689, 0.2088], ["Te", "3a", 0, 0, 0], ["Te", "3b", 0, 0, 0.5], ["O", "18f", 0.0251, 0.1705, 0.9012], ["O", "18f", 0.0264, 0.1769, 0.4072]], "relaxed_in": "r²SCAN", "starting_structure": "a calculated one from the Alexandria database"}, "ground_state": {"method": "r²SCAN", "program": "dft", "energy_above_hull_meV_per_atom": 37, "band_gap_eV": 3.45, "band_gap_with_spin_orbit_eV": 3.46, "magnetic_order": "none"}, "notes_on_the_results": {"notes": ["With 2% less and more volume (steps of 0.02 in ln V), and the shape and atoms relaxed, the pressure changes by +2.03 and −1.85 GPa, which is a bulk modulus of 97.1 GPa. Each 1% of volume changes a by 0.29% and c by 0.41%.", "The r²SCAN gap changes by +124 meV when squeezed and by −121 meV when stretched, so dE/d ln V is −6.12 eV and dE/dP is 63.0 meV per GPa.", "The least direct gap changes by +135 meV when squeezed and by −131 meV when stretched, so its dE/d ln V is −6.66 eV and its dE/dP is 68.6 meV per GPa.", "The remaining notes are on the crystal's structure and ground state.", "The crystal lies 37 meV per atom above another structure of this formula, a measured one (COD 8104520) in space group P-1."]}, "run_times": {"this_property": ["r²SCAN relaxation in a fixed cell, 5 runs (20 atoms, 128 k-points): from 8 s (1 step) to 19 s (4 steps) on 16 vCPUs (Intel Xeon), summing to 70 s.", "r²SCAN single point with band energies, 3 runs (20 atoms, 32 k-points, bands at 28 k-points): 5 to 7 s each on 16 vCPUs, summing to 18 s.", "Together these used 23 vCPU-minutes."]}}